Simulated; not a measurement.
{"formula": "Y2Co3Si", "space_group": "R-3m", "property": "relaxed structure and formation energy", "method": {"name": "r²SCAN", "program": "dft", "known_error": "On magnetic metals in our tests, it missed measured formation enthalpies by 0.08 eV per atom and volumes by 2% on average. Its competing phases and elements may have used any of our builds. Put on one zero, their energies agreed within 0.13 meV per atom in nine of ten, but about one magnetic run in fifty ended in another state."}, "notes": ["A learned potential took the relaxation's first steps, and DFT finished it. No distortion of lower symmetry was looked for, except any that an order of spins or orbitals brings, so the crystal may be unstable against one.", "The hull is built from a list of measured and predicted phases of these elements, in the same method. Most of those were relaxed by a learned potential and then loosely by DFT, which in a few left the potential's cell as it was.", "In our tests the cohesive energies of 22 transition metals missed by 0.4 eV per atom on average, and a compound carries its elements' errors in proportion.", "The states at the Fermi level are averaged over about 0.1 eV.", "The formation energy is relative to hcp Y (ferromagnetic in r²SCAN, unlike the real metal; the moments lower that metal by about 40 meV per Y atom), ferromagnetic fcc Co (lower in r²SCAN than its usual form) and diamond Si.", "The relaxed crystal is itself among the listed phases, one from the Materials Project.", "r²SCAN puts the magnetic metals Cr, Fe and Co too low in energy beside many of their compounds, so one that has been made can seem unstable, most of all where that element is among its competing phases. In our tests, the formation energies of CoSb, Co₂P, Zr₂Co, HfCo₂, FeGe, FeSi and Cr₃Si lay about 0.1 to 0.2 eV per atom above measured ones, but those of Pt's alloys with Cr or Fe (CrPt₃, FePt, FePt₃ and Fe₃Pt) lay about as far below.", "r²SCAN can give a metal moments that are too large, or that the real one lacks, and can choose the wrong order."], "caution": "Some of these results are doubtful; see the notes after them.", "structure": {"cell": {"a": 5.164, "c": 12.172}, "sites": [["Y", "6c", 0, 0, 0.3785], ["Co", "9d", 0.5, 0, 0.5], ["Si", "3a", 0, 0, 0]], "relaxed_in": "r²SCAN", "before_relaxation": {"source": "a calculated one from the Materials Project", "space_group": "R-3m", "cell": {"a": 5.256, "c": 11.567}, "sites": [["Y", "6c", 0, 0, 0.3732], ["Co", "9d", 0.5, 0, 0.5], ["Si", "3a", 0, 0, 0]]}}, "values": {"formation_energy_eV_per_atom": -0.303, "energy_above_hull_meV_per_atom": 119, "cohesive_energy_eV_per_atom": 4.82, "band_gap_eV": 0.0, "states_at_fermi_level_per_eV_per_atom": 0.43, "unenhanced_sommerfeld_coefficient_mJ_per_K2_per_mol_of_atoms": 1.02, "density_g_per_cm3": 6.78, "volume_Å3_per_atom": 15.62, "magnetic_order": "ferromagnetic", "kind_of_order_is_decided_in_this_method": false, "net_moment_μB_per_formula_unit": 2.75, "dimensions_of_bonding": 3, "is_polar": false, "nearest_neighbours_Å": {"Co–Si": 2.52, "Y–Y": 2.96}, "neighbours": {"Y": "4 Y (1 at 2.96 and 3 at 3.18 Å), 9 Co at 2.98 Å and 3 Si at 3.03 Å", "Co": "2 Si at 2.52 Å, 4 Co at 2.58 Å and 6 Y at 2.98 Å", "Si": "6 Co at 2.52 Å and 6 Y at 3.03 Å [icosahedron]"}, "lowest_mixture_of_other_formulas": [{"formula": "Y3Co8", "space_group": "Im-3m", "share_of_atoms": 0.513, "formation_energy_eV_per_atom": -0.14, "structure_is_by_analogy": true}, {"formula": "YCoSi", "space_group": "P4/nmm", "share_of_atoms": 0.38, "formation_energy_eV_per_atom": -0.702, "structure_is_by_analogy": true}, {"formula": "Y5Si3", "space_group": "P6_3/mcm", "share_of_atoms": 0.107, "formation_energy_eV_per_atom": -0.784, "structure_is_from": "the Materials Project"}], "energy_above_that_mixture_meV_per_atom": 119}, "notes_on_the_results": {"notes": ["Another structure of this formula, one built by analogy with a form of Sc₂Co₃Si, in space group P6_3/mmc, lies 31 meV per atom below the crystal. That structure has a formation energy of −0.334 eV per atom and 16.0 Å³ per atom, and is listed with 12 atoms in its primitive cell. On its own mesh of k-points, that structure's gap is zero in r²SCAN.", "The magnetic order is undecided, since the lowest states are too close to rank with confidence."]}, "run_times": {"relaxation_and_ground_state": ["The learned potential PET-OMat, first guess at the structure, which DFT may not use (6 atoms): 10 s on 4 vCPUs (Intel Xeon).", "r²SCAN single point, 7 runs: from 7 s (6 atoms, 8×8×8 k-mesh, light settings) to 22 s (6 atoms, 1,024 k-points, spin-polarised) on 4 vCPUs (AMD EPYC), summing to 97 s.", "r²SCAN single point, 8 runs (spin-polarised): from 12 s (12 atoms, 512 k-points) to 24 s (24 atoms, 128 k-points, light settings) on 16 vCPUs (AMD EPYC), summing to 2.3 min.", "r²SCAN relaxation, 5 runs (spin-polarised): from 9 s (6 atoms, 432 k-points, 4 steps) to 27 s (12 atoms, 196 k-points, 9 steps) on 16 vCPUs (AMD EPYC), summing to 88 s.", "r²SCAN single point with band energies (6 atoms, 1,024 k-points, bands at 247 k-points, spin-polarised): 13 s on 16 vCPUs (AMD EPYC).", "Together these used 71 vCPU-minutes."]}}